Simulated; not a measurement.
{"formula": "HfTiInC", "space_group": "P-6m2", "property": "relaxed structure and formation energy", "method": {"name": "r²SCAN", "program": "dft", "known_error": "On alloys and other crystals with few anions or none in our tests, it missed measured formation enthalpies by 0.05 eV per atom and volumes by 1.5% on average. Its competing phases and elements may have used any of our builds. Put on one zero, their energies agreed within 0.13 meV per atom in nine of ten, but about one magnetic run in fifty ended in another state."}, "notes": ["A learned potential took the relaxation's first steps, and DFT finished it. No distortion of lower symmetry was looked for, except any that an order of spins or orbitals brings, so the crystal may be unstable against one.", "The values with spin–orbit coupling rest on a further run, with no atom moved. All the others leave it out.", "The hull is built from a list of measured and predicted phases of these elements, in the same method. Most of those were relaxed by a learned potential and then loosely by DFT, which in a few left the potential's cell as it was.", "In our tests the cohesive energies of 22 transition metals missed by 0.4 eV per atom on average, and a compound carries its elements' errors in proportion.", "The states at the Fermi level are averaged over about 0.1 eV.", "A label such as In1 counts that element's sites, in the structure's order.", "Our list of phases has no other structure of this formula, so none was compared."], "values": {"formation_energy_eV_per_atom": -0.783, "energy_above_hull_meV_per_atom": 24, "cohesive_energy_eV_per_atom": 6.05, "band_gap_eV": 0.0, "states_at_fermi_level_per_eV_per_atom": 0.26, "unenhanced_sommerfeld_coefficient_mJ_per_K2_per_mol_of_atoms": 0.61, "density_g_per_cm3": 8.97, "volume_Å3_per_atom": 16.34, "magnetic_order": "none", "formation_energy_with_spin_orbit_eV_per_atom": -0.786, "band_gap_with_spin_orbit_eV": 0.0, "states_at_fermi_level_with_spin_orbit_per_eV_per_atom": 0.26, "dimensions_of_bonding": 3, "is_polar": false, "nearest_neighbours_Å": {"Ti–C": 2.15, "Hf–C": 2.24, "Ti–In": 3.04, "Hf–In": 3.13}, "neighbours": {"Hf": "3 C at 2.24 Å, 3 Ti at 2.98 Å, 3 In at 3.13 Å and 6 Hf at 3.23 Å", "Ti": "3 C at 2.15 Å, 3 Hf at 2.98 Å, 3 In at 3.04 Å and 6 Ti at 3.23 Å", "In1": "6 Ti at 3.04 Å and 6 In at 3.23 Å [anticuboctahedron]", "In2": "6 Hf at 3.13 Å and 6 In at 3.23 Å [anticuboctahedron]", "C": "3 Ti at 2.15 Å and 3 Hf at 2.24 Å [CTi₃Hf₃ octahedron, angles 85 to 97°]"}, "lowest_mixture_of_other_formulas": [{"formula": "Hf2InC", "space_group": "P6_3/mmc", "share_of_atoms": 0.5, "formation_energy_eV_per_atom": -0.819, "structure_is_from": "the Materials Project"}, {"formula": "Ti2InC", "space_group": "P6_3/mmc", "share_of_atoms": 0.5, "formation_energy_eV_per_atom": -0.794, "structure_is_from": "the Materials Project"}], "energy_above_that_mixture_meV_per_atom": 24}, "structure": {"cell": {"a": 3.23, "c": 14.467}, "sites": [["Hf", "2g", 0, 0, 0.3265], ["Ti", "2h", "1/3", "2/3", 0.1656], ["In", "1a", 0, 0, 0], ["In", "1d", "1/3", "2/3", 0.5], ["C", "2i", "2/3", "1/3", 0.2401]], "relaxed_in": "r²SCAN", "before_relaxation": {"source": "a calculated one from the Open Quantum Materials Database", "space_group": "P-6m2", "cell": {"a": 3.241, "c": 14.517}, "sites": [["Hf", "2g", 0, 0, 0.3257], ["Ti", "2h", "1/3", "2/3", 0.1654], ["In", "1a", 0, 0, 0], ["In", "1d", "1/3", "2/3", 0.5], ["C", "2i", "2/3", "1/3", 0.24]]}}, "notes_on_the_results": {"notes": ["Through its 3 C, Hf shares edges with 3 Ti, and corners with 6 Hf (Hf–C–Hf 92°) and 3 Ti. Through its 3 C, Ti shares edges with 3 Hf, and corners with 3 Hf and 6 Ti (Ti–C–Ti 97°). That count leaves out In.", "The formation energy is relative to hcp Hf, ω-Ti (lower in r²SCAN than its usual form), tetragonal In and graphite.", "No lower state came from starting with parallel spins.", "Its electrons could fill whole bands, but these overlap the next by at least 1.97 eV."]}, "run_times": {"relaxation_and_ground_state": ["The learned potential PET-MAD, first guess at the structure, which DFT may not use (8 atoms): 12 s on 4 vCPUs (Intel Xeon).", "r²SCAN single point, 5 runs (8 atoms): from 10 s (98 k-points, spin-polarised) to 27 s (900 k-points) on 4 vCPUs, summing to 84 s.", "r²SCAN relaxation (8 atoms, 432 k-points, 6 steps): 28 s on 4 vCPUs (Intel Xeon).", "r²SCAN single point with band energies (8 atoms, 432 k-points, bands at 150 k-points): 26 s on 4 vCPUs (AMD EPYC).", "r²SCAN single point with density of states (8 atoms, 162 k-points, 1,296-point k-mesh for the density of states): 24 s on 4 vCPUs (Intel Xeon).", "r²SCAN+SOC single point with density of states (8 atoms, 162 k-points, 1,296-point k-mesh for the density of states): 26 s on 16 vCPUs (Intel Xeon).", "Together these used 19 vCPU-minutes."]}}